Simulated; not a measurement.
{"material": "Ir(001) on VSi₂(11−21) (C40 structure)", "family": "metal films on ceramics with which they would react", "design": {"metal": "Ir(001)", "substrate": "VSi2(11-21)"}, "interface": "Ir(001) on VSi₂(11−21) (C40 structure)", "metal_structure": "fcc", "model": "A clean film on a clean face, at 0 K. It is strained to a common cell with at least six of its atoms to a layer, and never to a smaller one or a multiple of that, even where the two lattices match, so it usually meets the face at many different sites. The work of adhesion is the work to part them, or twice the metal's surface energy if that is less. The contact angle follows from it by the Young–Dupré equation.", "method": "r²SCAN+rVV10 with PAW at 450 eV, in the DFT code. The learned potential PET-MAD searched for the face's reconstruction and the film's placing, and DFT relaxed the lowest that it found, with the ceramic's lower half held and the film's outer layers rigid. There is no dipole correction. Each material's crystal and surface energy, and an insulator's band edges, were calculated once beforehand, and aren't among this design's timed runs.", "check_against_measurements": {"summary": "This method failed its check. On 45 pairs that would react, changes in the work of adhesion were 1.3 J/m² from those of liquid drops, mostly read at second hand, where 0.45 was allowed and predicting none gives 0.94. Under half of the large changes had the right sign. The drops' works were divided by 0.78, for temperature. A real drop lies on the products of its reaction, while this film lies on the unreacted crystal. The angle was not scored, and the height and any barrier are unchecked.", "properties": {}}, "work_of_adhesion_J_per_m2": 5.2, "work_to_part_J_per_m2": 5.2, "work_to_part_before_sides_relax_J_per_m2": 6.06, "work_to_part_by_PET_MAD_J_per_m2": 4.5, "given_back_as_sides_relax_J_per_m2": {"film": 0.57, "ceramic": 0.3}, "contact_angle_degrees": 62, "metal_surface_energy_J_per_m2": 3.55, "ceramic_surface_energy_mean_of_both_faces_J_per_m2": 2.32, "first_layer_above_highest_ceramic_atom_angstrom": 1.58, "first_layer_to_nearest_ceramic_atom": {"Ir–Si": {"least_angstrom": 2.27, "mean_angstrom": 2.5, "film_atoms": 15, "film_atoms_near_the_least": 11, "near_means_within_angstrom": 0.35}, "Ir–V": {"least_angstrom": 2.33, "mean_angstrom": 2.8, "film_atoms": 15, "film_atoms_near_the_least": 5, "near_means_within_angstrom": 0.35}}, "in_the_top_angstrom_of_a_cell_of_the_bare_face": "6 Si and 3 V", "area_angstrom2": 105.1, "film_principal_strains": [-0.0097, -0.0371], "angle_as_laid_between_film_shortest_in_plane_bond_and_face_shortest_repeat_degrees": 0.0, "k_mesh": [3, 2, 1], "crystals": ["VSi₂ is indexed in P6422, with a = 4.522 Å, c = 6.320 Å, as DFT relaxed it. It started from the Crystallography Open Database's entry 1532198, which PET-MAD relaxed first."], "structure_relaxed_by_PET_MAD": {"cell_angstrom": [[-3.947, 6.765, 0.0], [-11.596, -6.765, 0.0], [0.0, 0.0, 25.793]], "elements": ["Si", "Si", "V", "V", "Si", "Si", "Si", "Si", "Si", "Si", "V", "V", "Si", "Si", "V", "V", "Si", "Si", "Si", "Si", "V", "V", "Si", "Si", "V", "V", "Si", "Si", "Si", "Si", "Si", "Si", "V", "V", "Si", "Si", "Si", "Si", "V", "V", "Si", "Si", "V", "V", "Si", "Si", "Si", "Si", "Si", "Si", "V", "V", "Si", "Si", "Si", "Si", "V", "V", "Si", "Si", "Si", "Si", "Si", "Si", "V", "V", "Si", "Si", "V", "V", "Si", "Si", "Ir", "Ir", "Ir", "Ir", "Ir", "Ir", "Ir", "Ir", "Ir", "Ir", "Ir", "Ir", "Ir", "Ir", "Ir", "Ir", "Ir", "Ir", "Ir", "Ir", "Ir", "Ir", "Ir", "Ir", "Ir", "Ir", "Ir", "Ir", "Ir", "Ir", "Ir", "Ir", "Ir", "Ir", "Ir", "Ir", "Ir", "Ir", "Ir", "Ir", "Ir", "Ir", "Ir", "Ir", "Ir", "Ir", "Ir", "Ir", "Ir", "Ir", "Ir", "Ir", "Ir", "Ir", "Ir", "Ir", "Ir", "Ir", "Ir", "Ir"], "positions_angstrom": [[-12.929, -2.202, 5.5], [-5.158, -2.202, 5.5], [-11.576, -4.466, 5.677], [-7.751, 2.3, 5.677], [-6.424, 0.088, 5.608], [-14.196, 0.088, 5.608], [-5.365, 2.958, 5.838], [-9.19, -3.808, 5.838], [-3.981, 0.429, 5.809], [-11.753, 0.429, 5.809], [-10.551, -1.728, 5.96], [-6.726, 5.037, 5.96], [-2.337, 2.41, 6.171], [-10.108, 2.41, 6.171], [-3.665, 4.673, 6.332], [-7.49, -2.092, 6.332], [-1.036, 0.085, 6.147], [-8.808, 0.085, 6.147], [-6.421, 1.513, 7.633], [-10.246, -5.252, 7.633], [-12.912, -0.741, 7.686], [-5.14, -0.741, 7.686], [-11.612, -2.975, 7.723], [-7.787, 3.79, 7.723], [-4.032, 2.134, 7.926], [-11.804, 2.134, 7.926], [-10.503, -0.155, 7.974], [-2.732, -0.155, 7.974], [-9.24, -2.354, 8.036], [-5.415, 4.411, 8.036], [-3.702, 6.17, 8.348], [-7.526, -0.596, 8.348], [-1.056, 1.651, 8.372], [-8.827, 1.651, 8.372], [-2.356, 3.898, 8.396], [-6.181, -2.867, 8.396], [-11.59, -1.47, 9.808], [-3.801, -1.467, 9.748], [-10.243, -3.72, 9.916], [-6.441, 3.042, 9.778], [-5.125, 0.806, 9.743], [-12.886, 0.829, 9.881], [-9.228, -0.906, 10.18], [-5.384, 5.912, 10.173], [-4.062, 3.68, 10.124], [-7.843, -3.16, 10.275], [-2.784, 1.453, 10.063], [-10.507, 1.376, 10.143], [-12.672, -3.586, 10.479], [-8.836, 3.168, 10.363], [-13.962, -1.343, 10.58], [-6.176, -1.352, 10.529], [-11.32, -5.883, 10.552], [-7.506, 0.844, 10.453], [-5.078, 2.308, 11.808], [-8.796, -4.532, 12.267], [-3.803, 0.12, 11.808], [-11.481, 0.008, 11.966], [-10.365, -2.294, 12.014], [-6.42, 4.696, 11.993], [-1.577, 0.69, 12.237], [-9.082, 0.639, 12.29], [-4.124, 5.186, 12.382], [-7.215, -1.783, 12.81], [-2.802, 2.885, 12.263], [-10.285, 2.761, 12.282], [-6.116, 0.338, 12.408], [-13.993, 0.145, 12.677], [-11.455, -4.411, 12.572], [-7.469, 2.49, 12.35], [-12.728, -2.152, 12.744], [-4.731, -2.06, 12.381], [-19.77, 1.229, 14.363], [-17.374, 2.51, 14.506], [-15.116, 3.954, 14.561], [-13.161, 5.543, 13.745], [-22.189, -0.131, 14.586], [-18.483, -1.034, 14.376], [-16.051, 0.219, 14.215], [-13.841, 1.726, 14.539], [-11.729, 3.238, 14.363], [-20.869, -2.404, 14.551], [-20.935, 3.551, 13.823], [-18.65, 4.778, 14.497], [-16.387, 6.261, 14.449], [-14.218, 7.807, 14.415], [-23.365, 2.183, 14.622], [-21.56, 1.735, 16.411], [-19.286, 3.038, 16.393], [-16.924, 4.39, 16.458], [-14.606, 5.791, 16.428], [-12.367, 7.103, 16.432], [-20.276, -0.539, 16.401], [-17.955, 0.772, 16.381], [-15.624, 2.121, 16.47], [-13.328, 3.525, 16.482], [-11.044, 4.85, 16.471], [-18.945, -2.781, 16.413], [-16.638, -1.476, 16.353], [-14.31, -0.12, 16.427], [-11.992, 1.281, 16.448], [-9.719, 2.604, 16.471], [-19.775, 1.251, 18.376], [-17.456, 2.604, 18.376], [-15.137, 3.958, 18.376], [-12.818, 5.31, 18.376], [-22.095, -0.102, 18.376], [-18.46, -1.004, 18.376], [-16.141, 0.349, 18.376], [-13.821, 1.702, 18.376], [-11.502, 3.056, 18.376], [-20.779, -2.357, 18.376], [-21.091, 3.506, 18.376], [-18.772, 4.86, 18.376], [-16.452, 6.213, 18.376], [-14.133, 7.566, 18.376], [-23.41, 2.154, 18.376], [-21.593, 1.702, 20.294], [-19.274, 3.056, 20.294], [-16.954, 4.408, 20.294], [-14.635, 5.762, 20.294], [-12.316, 7.115, 20.294], [-20.277, -0.553, 20.294], [-17.958, 0.8, 20.294], [-15.639, 2.153, 20.294], [-13.32, 3.506, 20.294], [-11.0, 4.86, 20.294], [-18.962, -2.808, 20.294], [-16.642, -1.455, 20.294], [-14.323, -0.102, 20.294], [-12.004, 1.251, 20.294], [-9.685, 2.604, 20.294]]}, "structure_relaxed_by_DFT": {"cell_angstrom": [[-3.947, 6.765, 0.0], [-11.596, -6.765, 0.0], [0.0, 0.0, 25.793]], "elements": ["Si", "Si", "V", "V", "Si", "Si", "Si", "Si", "Si", "Si", "V", "V", "Si", "Si", "V", "V", "Si", "Si", "Si", "Si", "V", "V", "Si", "Si", "V", "V", "Si", "Si", "Si", "Si", "Si", "Si", "V", "V", "Si", "Si", "Si", "Si", "V", "V", "Si", "Si", "V", "V", "Si", "Si", "Si", "Si", "Si", "Si", "V", "V", "Si", "Si", "Si", "Si", "V", "V", "Si", "Si", "Si", "Si", "Si", "Si", "V", "V", "Si", "Si", "V", "V", "Si", "Si", "Ir", "Ir", "Ir", "Ir", "Ir", "Ir", "Ir", "Ir", "Ir", "Ir", "Ir", "Ir", "Ir", "Ir", "Ir", "Ir", "Ir", "Ir", "Ir", "Ir", "Ir", "Ir", "Ir", "Ir", "Ir", "Ir", "Ir", "Ir", "Ir", "Ir", "Ir", "Ir", "Ir", "Ir", "Ir", "Ir", "Ir", "Ir", "Ir", "Ir", "Ir", "Ir", "Ir", "Ir", "Ir", "Ir", "Ir", "Ir", "Ir", "Ir", "Ir", "Ir", "Ir", "Ir", "Ir", "Ir", "Ir", "Ir", "Ir", "Ir"], "positions_angstrom": [[-12.929, -2.202, 5.5], [-5.158, -2.202, 5.5], [-11.576, -4.466, 5.677], [-7.751, 2.3, 5.677], [-6.424, 0.088, 5.608], [-14.196, 0.088, 5.608], [-5.365, 2.958, 5.838], [-9.19, -3.808, 5.838], [-3.981, 0.429, 5.809], [-11.753, 0.429, 5.809], [-10.551, -1.728, 5.96], [-6.726, 5.037, 5.96], [-2.337, 2.41, 6.171], [-10.108, 2.41, 6.171], [-3.665, 4.673, 6.332], [-7.49, -2.092, 6.332], [-1.036, 0.085, 6.147], [-8.808, 0.085, 6.147], [-6.421, 1.513, 7.633], [-10.246, -5.252, 7.633], [-12.912, -0.741, 7.686], [-5.14, -0.741, 7.686], [-11.612, -2.975, 7.723], [-7.787, 3.79, 7.723], [-4.032, 2.134, 7.926], [-11.804, 2.134, 7.926], [-10.503, -0.155, 7.974], [-2.732, -0.155, 7.974], [-9.24, -2.354, 8.036], [-5.415, 4.411, 8.036], [-3.702, 6.17, 8.348], [-7.526, -0.596, 8.348], [-1.056, 1.651, 8.372], [-8.827, 1.651, 8.372], [-2.356, 3.898, 8.396], [-6.181, -2.867, 8.396], [-11.594, -1.47, 9.814], [-3.796, -1.474, 9.754], [-10.24, -3.699, 9.951], [-6.44, 3.031, 9.808], [-5.123, 0.792, 9.757], [-12.891, 0.834, 9.88], [-9.229, -0.902, 10.168], [-5.382, 5.91, 10.178], [-4.054, 3.66, 10.148], [-7.849, -3.148, 10.284], [-2.775, 1.447, 10.078], [-10.508, 1.371, 10.166], [-12.683, -3.579, 10.472], [-8.835, 3.164, 10.366], [-13.972, -1.327, 10.556], [-6.172, -1.361, 10.524], [-11.324, -5.868, 10.555], [-7.51, 0.822, 10.462], [-5.064, 2.29, 11.884], [-8.772, -4.505, 12.242], [-3.783, 0.101, 11.784], [-11.504, 0.014, 11.985], [-10.334, -2.257, 12.047], [-6.396, 4.671, 11.99], [-1.589, 0.677, 12.278], [-9.082, 0.606, 12.342], [-4.087, 5.182, 12.373], [-7.201, -1.807, 12.816], [-2.784, 2.867, 12.265], [-10.248, 2.757, 12.305], [-6.097, 0.298, 12.384], [-14.017, 0.211, 12.66], [-11.479, -4.385, 12.559], [-7.436, 2.479, 12.328], [-12.75, -2.134, 12.724], [-4.703, -2.056, 12.404], [-19.786, 1.263, 14.361], [-17.401, 2.562, 14.51], [-15.151, 3.973, 14.564], [-13.106, 5.49, 13.829], [-22.215, -0.086, 14.564], [-18.493, -0.979, 14.399], [-16.071, 0.279, 14.248], [-13.86, 1.772, 14.546], [-11.68, 3.211, 14.433], [-20.875, -2.339, 14.577], [-21.028, 3.564, 13.91], [-18.724, 4.803, 14.529], [-16.445, 6.276, 14.427], [-14.267, 7.748, 14.425], [-23.441, 2.216, 14.592], [-21.605, 1.763, 16.381], [-19.323, 3.062, 16.39], [-16.964, 4.416, 16.43], [-14.648, 5.819, 16.421], [-12.4, 7.141, 16.413], [-20.3, -0.497, 16.375], [-17.99, 0.807, 16.366], [-15.653, 2.155, 16.463], [-13.367, 3.558, 16.458], [-11.082, 4.891, 16.452], [-18.969, -2.75, 16.389], [-16.669, -1.452, 16.355], [-14.34, -0.09, 16.417], [-12.023, 1.306, 16.436], [-9.754, 2.632, 16.443], [-19.809, 1.282, 18.364], [-17.49, 2.635, 18.364], [-15.171, 3.988, 18.364], [-12.852, 5.341, 18.364], [-22.129, -0.071, 18.364], [-18.494, -0.973, 18.364], [-16.175, 0.38, 18.364], [-13.855, 1.733, 18.364], [-11.536, 3.086, 18.364], [-20.813, -2.326, 18.364], [-21.125, 3.537, 18.364], [-18.806, 4.89, 18.364], [-16.486, 6.243, 18.364], [-14.167, 7.596, 18.364], [-23.444, 2.184, 18.364], [-21.627, 1.733, 20.281], [-19.308, 3.086, 20.281], [-16.988, 4.439, 20.281], [-14.669, 5.792, 20.281], [-12.35, 7.145, 20.281], [-20.311, -0.522, 20.281], [-17.992, 0.831, 20.281], [-15.673, 2.184, 20.281], [-13.354, 3.537, 20.281], [-11.034, 4.89, 20.281], [-18.996, -2.777, 20.281], [-16.676, -1.424, 20.281], [-14.357, -0.071, 20.281], [-12.038, 1.282, 20.281], [-9.719, 2.635, 20.281]]}, "notes_on_the_results": {"warnings": ["The ceramic itself would cleave for less than the work of adhesion, at 4.65 J/m².", "By PET-MAD's energies of known phases, these two would react, by 0.47 eV an atom. This is their contact before any new phase has grown."]}, "run_times": ["search of a film's placings with PET-MAD (132 atoms): 84 s on 16 vCPUs (AMD EPYC).", "r²SCAN+rVV10 relaxation of a slab, 5 runs (60 to 132 atoms): 73 to 1,098 s each on 16 vCPUs (Intel Xeon)."]}